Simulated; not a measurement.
{"material": "amorphous SiO₂/largely crystalline HfO₂ with an oxide layer of 75% Ge and 25% Pr", "family": "dipole layers between amorphous silica and largely crystalline hafnia", "design": {"dopant": "Ge", "codopant": "Pr", "share": 25}, "added_cations_1e14_per_cm2": {"Ge": 5.44, "Pr": 1.81}, "method": "Learned potentials made this structure. NEP89 quenched the two films, and PET-MAD relaxed them, and then, with every mass set to 25 u, melted the middle of the stack at 5000 K, held it at 3200 K for 4.5 ps, cooled it to 1400 K in 9 ps and then to 100 K, and relaxed it. r²SCAN in our DFT code at 500 eV (PAW, Γ point, dipole correction) then relaxed it for up to 12 steps, towards 0.12 eV/Å. Atoms tagged 0 stayed where the potentials put them, and those tagged 2 moved as one body. The undoped stacks' and crystalline oxides' values were calculated beforehand in our DFT code, with the same PAW files. A threshold shift is the vacuum step of a blank, which is the same stack with a layer of HfO₂, less this stack's. The learned potential is poor for open 4f shells, so it melted La in place of Pr, and only the DFT relaxation tells the two apart. There Pr is trivalent, with its 4f electrons held in the core, so their levels are left out of the gap.", "check_against_measurements": "This method missed its check: for six elements, differences between mean shifts were 0.32 V off, where 0.25 was allowed and predicting no change gives 0.44. That supports a large change's direction, and not its size. The other quantities are unchecked. No measured shift was compared for Ge. No measured shift was compared for Pr.", "limits": "There is no silicon channel, gate metal or fixed charge, and the layer was put at the interface by hand. The potentials have no explicit long-range electrostatics. PET-MAD's energies favour large dipoles more than r²SCAN's do, so it probably exaggerates differences between layers. The slab's free faces can set its gap. The melt's height is fixed by an assumed volume for each oxide, which the added thickness mostly repeats.", "note": "This is one small glass. Its step scatters from glass to glass by 0.6 to 1.2 V, depending on the layer, so only the mean of many is a prediction. A state's shares are as our DFT code divides it among the atoms, and another division would give other shares.", "caution": "Some of these results are doubtful; see the notes after them.", "zero_of_the_shifts": "The blank only adds HfO₂ to HfO₂, which should shift nothing, yet its vacuum step lies 0.26 ± 0.05 V from that of the stack with no layer, for an unknown cause. So the zero of these shifts is unsure by about that much, and those from the blank were mostly more negative than the measured ones. This layer's mean shift is negative from the blank and positive from the stack with no layer, so the calculation doesn't show which way it moves a threshold.", "threshold_shift_of_all_cells_V": {"mean": -0.194, "standard_error": 0.071, "cells": 126, "mean_from_the_stack_with_no_layer": 0.079}, "r2SCAN": {"vacuum_step_hafnia_less_silica_eV": -1.839, "slab_gap_eV": 4.098, "highest_filled_state_shares": {"O": 0.96, "Si": 0.02, "Hf": 0.01, "Ge": 0.01, "Pr": 0.01}, "lowest_empty_state_shares": {"O": 0.4, "Si": 0.0, "Hf": 0.6, "Ge": 0.0, "Pr": 0.0}, "threshold_shift_V": 0.159, "largest_force_left_eV_per_angstrom": 0.115, "dopants": {"Ge": {"effective_coordination_number": 4.09, "oxygen_bond_angstrom": 1.771, "share_of_its_oxygens_on_Si": 0.29, "share_of_its_oxygens_on_Hf": 0.67}, "Pr": {"effective_coordination_number": 6.08, "oxygen_bond_angstrom": 2.498, "share_of_its_oxygens_on_Si": 0.07, "share_of_its_oxygens_on_Hf": 0.86}}, "Si_O_Si_bridges": 44, "oxygens_on_one_Si": 8, "O_O_bonds": 0}, "structure_from_the_learned_potentials": {"cell_angstrom": [10.5, 10.5, 29.0], "elements": "O O Si O O Si O Si Si O O O Si O O O O O O O O O O Si O O O O O Si Si O Si Si O O O O Si O O O O Si Si O Si Si Si O O Si Si O Si O O O Si O O O Si O Si O O Si O O O Si O O Hf O O O Hf O Hf O O O O O O Hf O O Hf O O O O O Hf O Hf O Hf O Hf O Hf Hf O Hf Hf Hf O Hf O O Hf O O Hf O Hf O Hf O O O O O O O O Hf Hf O Hf O O O O Hf O Hf O O O O O O O Ge Ge O O O O O Ge Pr Ge O O O O O Ge Pr O Ge", "tags": "10111001000001111011110001100110010111100010001010000010110100100001101012122121121112211211112112221122221222212121212211221221111211122221121211111111111111111111111", "positions_angstrom": [[6.771, 6.839, 11.069], [4.267, 9.809, 8.655], [3.067, 1.908, 11.395], [7.208, 1.114, 16.794], [5.139, 9.492, 11.506], [1.011, 0.326, 6.608], [6.202, 9.382, 6.734], [6.558, 10.319, 11.55], [4.406, 6.244, 7.076], [1.91, 1.123, 5.506], [3.037, 5.492, 7.467], [6.726, 3.792, 5.047], [10.164, 8.204, 6.495], [0.979, 6.284, 9.917], [4.403, 0.313, 16.243], [3.903, 3.244, 11.754], [7.95, 3.3, 11.562], [7.624, 4.59, 7.465], [2.583, 9.523, 10.504], [6.956, 0.36, 13.028], [1.52, 2.018, 11.786], [3.126, 1.417, 9.822], [8.337, 10.475, 7.725], [10.288, 6.881, 9.036], [7.386, 8.302, 8.773], [1.819, 3.945, 9.209], [7.726, 9.256, 11.158], [5.408, 3.419, 7.328], [9.9, 5.67, 8.03], [3.525, 9.673, 11.851], [5.891, 6.362, 12.348], [10.489, 1.35, 7.313], [3.357, 1.663, 6.033], [1.165, 4.76, 10.458], [8.288, 2.269, 6.393], [10.444, 3.872, 11.135], [2.06, 5.025, 11.747], [3.348, 4.814, 13.96], [7.736, 7.885, 10.295], [9.252, 4.658, 5.543], [2.946, 2.609, 7.314], [0.332, 9.541, 5.882], [4.48, 5.854, 11.78], [2.288, 4.052, 7.642], [7.985, 3.82, 6.075], [8.599, 2.178, 9.029], [7.481, 2.506, 10.212], [4.647, 9.438, 7.114], [2.873, 10.431, 9.175], [0.233, 6.815, 5.86], [1.908, 10.267, 7.832], [6.268, 4.406, 8.318], [8.918, 1.454, 7.631], [4.84, 5.424, 5.71], [0.178, 2.699, 12.295], [10.433, 8.205, 8.109], [2.793, 8.725, 12.936], [6.438, 3.641, 9.691], [7.622, 9.087, 7.388], [9.177, 7.184, 10.181], [4.16, 0.255, 6.261], [5.475, 5.844, 8.285], [7.82, 4.062, 12.982], [4.175, 7.852, 6.867], [10.364, 5.351, 6.498], [8.543, 8.26, 6.335], [1.026, 4.237, 6.641], [3.49, 4.714, 12.383], [6.524, 5.004, 13.038], [4.233, 2.712, 5.117], [6.684, 1.129, 10.564], [5.255, 3.833, 5.732], [10.4, 8.281, 13.878], [6.889, 0.721, 23.893], [6.6, 2.451, 19.738], [6.892, 4.22, 23.903], [1.638, 0.718, 23.894], [6.06, 7.72, 20.208], [2.933, 9.461, 23.525], [8.055, 1.079, 19.455], [6.993, 5.81, 19.8], [9.659, 2.468, 22.134], [5.812, 4.254, 20.398], [2.766, 1.693, 18.543], [5.987, 6.069, 18.138], [9.33, 7.72, 23.946], [6.937, 5.967, 21.941], [2.943, 5.643, 15.734], [3.325, 3.885, 16.624], [6.934, 9.47, 21.936], [2.057, 5.954, 19.63], [0.823, 0.581, 20.262], [2.89, 4.05, 19.486], [8.892, 9.157, 19.24], [6.938, 2.477, 21.939], [0.668, 7.725, 20.204], [9.759, 4.464, 18.342], [1.686, 5.964, 21.941], [2.936, 2.464, 23.527], [6.89, 7.722, 23.895], [7.112, 9.77, 19.852], [9.014, 5.031, 13.539], [8.185, 9.467, 23.52], [4.406, 9.463, 22.134], [0.272, 0.718, 22.42], [8.186, 2.466, 23.524], [3.238, 7.548, 20.142], [8.186, 5.967, 23.526], [2.934, 5.962, 23.529], [0.271, 7.717, 22.42], [4.079, 7.714, 23.951], [2.955, 9.46, 16.602], [4.084, 4.213, 23.953], [1.683, 10.185, 15.212], [5.52, 7.715, 22.424], [9.443, 8.671, 16.686], [4.408, 5.965, 22.141], [10.06, 7.795, 18.416], [1.638, 7.714, 23.896], [0.275, 4.218, 22.424], [0.384, 4.29, 20.222], [2.034, 9.312, 19.841], [9.33, 0.715, 23.945], [9.657, 9.468, 22.128], [2.39, 7.728, 15.437], [4.078, 0.709, 23.947], [1.688, 2.474, 21.94], [4.652, 8.181, 16.48], [0.632, 5.978, 18.152], [5.662, 0.729, 20.329], [4.673, 7.666, 18.55], [5.525, 4.217, 22.428], [0.024, 2.585, 18.268], [1.38, 2.448, 19.772], [3.596, 9.462, 18.581], [4.411, 2.467, 22.14], [1.684, 9.465, 21.938], [9.334, 4.216, 23.947], [5.52, 0.715, 22.421], [7.846, 3.944, 18.835], [8.713, 8.579, 14.946], [1.641, 4.217, 23.902], [7.574, 6.896, 15.454], [9.658, 5.967, 22.137], [9.562, 1.486, 12.378], [9.203, 4.273, 16.317], [8.992, 0.184, 14.888], [1.141, 9.191, 18.024], [8.355, 1.214, 13.643], [1.548, 8.738, 14.21], [6.221, 9.35, 18.111], [3.189, 6.378, 17.912], [0.96, 5.473, 15.337], [5.403, 2.886, 18.121], [5.087, 5.876, 15.57], [3.674, 3.125, 18.116], [9.36, 0.596, 17.505], [6.035, 10.348, 16.598], [5.767, 7.533, 13.466], [6.671, 9.226, 15.333], [0.315, 3.16, 13.863], [3.588, 0.715, 12.35], [8.78, 6.291, 19.028], [10.165, 4.514, 14.796], [6.608, 4.44, 16.436], [7.709, 2.835, 14.11], [5.868, 7.48, 15.259]]}, "structure_after_r2SCAN": {"cell_angstrom": [10.5, 10.5, 29.0], "elements": "O O Si O O Si O Si Si O O O Si O O O O O O O O O O Si O O O O O Si Si O Si Si O O O O Si O O O O Si Si O Si Si Si O O Si Si O Si O O O Si O O O Si O Si O O Si O O O Si O O Hf O O O Hf O Hf O O O O O O Hf O O Hf O O O O O Hf O Hf O Hf O Hf O Hf Hf O Hf Hf Hf O Hf O O Hf O O Hf O Hf O Hf O O O O O O O O Hf Hf O Hf O O O O Hf O Hf O O O O O O O Ge Ge O O O O O Ge Pr Ge O O O O O Ge Pr O Ge", "tags": "10111001000001111011110001100110010111100010001010000010110100100001101012122121121112211211112112221122221222212121212211221221111211122221121211111111111111111111111", "positions_angstrom": [[6.866, 6.803, 10.966], [4.267, 9.809, 8.655], [3.164, 1.848, 11.303], [7.721, 1.003, 16.577], [5.257, 9.476, 11.409], [1.011, 0.326, 6.608], [6.202, 9.382, 6.734], [6.642, 10.329, 11.524], [4.406, 6.244, 7.076], [1.91, 1.123, 5.506], [3.037, 5.492, 7.467], [6.726, 3.792, 5.047], [10.164, 8.204, 6.495], [1.001, 6.277, 9.897], [4.908, 0.242, 16.013], [4.001, 3.182, 11.612], [8.053, 3.263, 11.491], [7.624, 4.59, 7.465], [2.614, 9.52, 10.492], [7.028, 0.427, 12.987], [1.605, 1.916, 11.632], [3.211, 1.396, 9.737], [8.337, 10.475, 7.725], [10.288, 6.881, 9.036], [7.386, 8.302, 8.773], [1.866, 3.934, 9.208], [7.825, 9.26, 11.176], [5.408, 3.419, 7.328], [9.9, 5.67, 8.03], [3.658, 9.639, 11.767], [6.021, 6.28, 12.23], [10.489, 1.35, 7.313], [3.357, 1.663, 6.033], [1.238, 4.769, 10.446], [8.288, 2.269, 6.393], [10.543, 3.85, 11.107], [2.179, 5.011, 11.713], [3.67, 4.728, 13.814], [7.795, 7.912, 10.276], [9.252, 4.658, 5.543], [2.946, 2.609, 7.314], [0.332, 9.541, 5.882], [4.648, 5.75, 11.601], [2.288, 4.052, 7.642], [7.985, 3.82, 6.075], [8.599, 2.178, 9.029], [7.484, 2.499, 10.181], [4.647, 9.438, 7.114], [2.877, 10.418, 9.154], [0.233, 6.815, 5.86], [1.908, 10.267, 7.832], [6.268, 4.406, 8.318], [8.918, 1.454, 7.631], [4.84, 5.424, 5.71], [0.291, 2.606, 12.168], [10.433, 8.205, 8.109], [3.077, 8.613, 12.853], [6.438, 3.641, 9.692], [7.622, 9.087, 7.388], [9.237, 7.224, 10.202], [4.16, 0.255, 6.261], [5.475, 5.844, 8.285], [8.018, 4.036, 12.894], [4.175, 7.852, 6.867], [10.364, 5.351, 6.498], [8.543, 8.26, 6.335], [1.026, 4.237, 6.641], [3.647, 4.649, 12.239], [6.733, 4.984, 12.953], [4.233, 2.712, 5.117], [6.703, 1.117, 10.517], [5.255, 3.833, 5.732], [10.766, 8.114, 13.68], [7.562, 0.562, 23.613], [7.187, 2.297, 19.411], [7.565, 4.062, 23.623], [2.311, 0.56, 23.614], [6.666, 7.583, 19.952], [3.607, 9.303, 23.245], [8.65, 0.927, 19.153], [7.583, 5.667, 19.519], [10.332, 2.31, 21.854], [6.433, 4.091, 20.12], [3.302, 1.514, 18.245], [6.559, 5.978, 17.891], [10.004, 7.562, 23.666], [7.61, 5.809, 21.662], [3.324, 5.533, 15.59], [3.658, 3.722, 16.384], [7.607, 9.312, 21.656], [2.638, 5.792, 19.376], [1.419, 0.427, 20.009], [3.46, 3.866, 19.224], [9.49, 9.022, 18.941], [7.611, 2.319, 21.66], [1.255, 7.552, 19.92], [10.325, 4.315, 18.081], [2.359, 5.806, 21.662], [3.609, 2.306, 23.248], [7.563, 7.563, 23.615], [7.714, 9.618, 19.566], [9.264, 4.967, 13.389], [8.858, 9.309, 23.24], [5.079, 9.305, 21.854], [0.945, 0.56, 22.14], [8.86, 2.308, 23.244], [3.823, 7.411, 19.898], [8.859, 5.809, 23.247], [3.608, 5.804, 23.249], [0.944, 7.559, 22.141], [4.752, 7.556, 23.672], [3.437, 9.419, 16.394], [4.757, 4.055, 23.674], [1.998, 10.065, 15.108], [6.193, 7.557, 22.144], [9.917, 8.489, 16.416], [5.082, 5.807, 21.861], [10.637, 7.64, 18.119], [2.311, 7.556, 23.617], [0.948, 4.06, 22.144], [0.987, 4.144, 19.945], [2.585, 9.162, 19.582], [10.004, 0.557, 23.665], [10.33, 9.31, 21.848], [2.775, 7.631, 15.337], [4.752, 0.551, 23.667], [2.362, 2.316, 21.66], [5.077, 8.087, 16.278], [1.222, 5.813, 17.854], [6.28, 0.586, 20.046], [5.225, 7.544, 18.322], [6.198, 4.059, 22.148], [0.564, 2.421, 17.986], [1.936, 2.287, 19.484], [4.128, 9.346, 18.342], [5.084, 2.309, 21.86], [2.357, 9.307, 21.658], [10.007, 4.057, 23.668], [6.193, 0.557, 22.142], [8.405, 3.818, 18.548], [9.079, 8.431, 14.722], [2.314, 4.059, 23.622], [7.931, 6.756, 15.186], [10.332, 5.809, 21.858], [9.639, 1.441, 12.232], [9.624, 4.221, 16.116], [9.316, 0.049, 14.637], [1.647, 9.104, 17.781], [8.511, 1.158, 13.558], [1.866, 8.595, 14.13], [6.757, 9.219, 17.854], [3.764, 6.206, 17.712], [1.326, 5.423, 15.056], [5.927, 2.793, 17.818], [5.459, 5.732, 15.417], [4.19, 2.965, 17.816], [9.944, 0.407, 17.208], [6.538, 10.251, 16.36], [5.881, 7.455, 13.331], [7.079, 9.092, 15.099], [0.506, 3.009, 13.744], [3.691, 0.677, 12.283], [9.38, 6.144, 18.776], [10.51, 4.472, 14.571], [7.108, 4.328, 16.207], [7.93, 2.822, 14.052], [6.22, 7.339, 15.067]]}, "notes_on_the_results": {"known_limit": "Where our DFT code holds a lanthanide's 4f shell in the core, it uses pslibrary's PAW files with an added f projector. That projector was set by agreement with VASP, so a repeat in VASP isn't wholly independent. "}, "run_times": ["melt and quench of 2 cells with the learned potential PET-MAD, 64 runs (167 atoms): 2,354 to 7,652 s each on 4 vCPUs (AMD EPYC, Intel Xeon).", "r²SCAN relaxation in our DFT code, 128 runs (167 atoms): 115 to 1,089 s each on 16 vCPUs (AMD EPYC, Intel Xeon).", "HSE06 single point in our DFT code, 4 runs (167 atoms): 449 to 905 s each on 16 vCPUs (AMD EPYC, Intel Xeon)."]}